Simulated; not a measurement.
{"formula": "Mg2Rh4GaSn", "space_group": "P4/mmm", "property": "Mössbauer parameters", "of": {"nucleus": "119Sn"}, "method": {"name": "r²SCAN", "program": "dft", "known_error": "In our tests its isomer shifts missed 27 measured ones by 0.12 mm/s on average, and its splittings were typically a quarter off, and too large for tin(II)."}, "notes": ["The parameters are for atoms at rest. Velocities are for the γ ray of 23.87 keV. The splitting has the sign of eQVzz, for the excited level's tabulated quadrupole moment Q of −132 mb (Stone, IAEA, INDC(NDS)-0833, 2021).", "The isomer shift is against CaSnO₃ or SnO₂, from the density at the nucleus by a straight line that is fitted to the measured shifts of 27 sites. How well it ranks similar crystals hasn't been tested.", "Spin–orbit coupling is left out, which can move the gradients at and beside Sn. In our tests it moved some heavy elements' by next to nothing, and Bi's in Bi₂Se₃ by over half."], "structure": {"cell": {"a": 4.361, "c": 6.174}, "sites": [["Mg", "1a", 0, 0, 0], ["Mg", "1d", 0.5, 0.5, 0.5], ["Rh", "4i", 0, 0.5, 0.2578], ["Ga", "1b", 0, 0, 0.5], ["Sn", "1c", 0.5, 0.5, 0]], "relaxed_in": "r²SCAN", "starting_structure": "a calculated one from the Open Quantum Materials Database"}, "values": {"sites": {"Sn": {"isomer_shift_mm_per_s": 1.24, "quadrupole_splitting_mm_per_s": -0.06, "Vzz_1e21_V_per_m2": 0.75, "asymmetry": 0, "Vzz_axis": "along c"}}}, "ground_state": {"method": "r²SCAN", "program": "dft", "energy_above_hull_meV_per_atom": 0, "magnetic_order": "none"}, "notes_on_the_results": {"notes": ["By Löwdin's projections, Sn's valence shell holds 1.35 s and 2.98 p electrons, of which the p orbital along the axis of Vzz holds 0.98 electrons, and the two across it 1.00 each on average. These counts move charge from anions to cations, so they compare only between sites with like neighbours, and to about 0.03 electron. In our tests an imbalance of under 0.2 electron followed the gradient poorly. In a few test crystals an s electron was worth about +3.6 mm/s of shift, and a p electron −0.4."]}, "run_times": {"this_property": ["r²SCAN single point with electric field gradients (8 atoms, 3,380 k-points): 12 s on 16 vCPUs (AMD EPYC).", "r²SCAN single point with electric field gradients (8 atoms, 1,694 k-points): 23 s on 4 vCPUs (AMD EPYC).", "r²SCAN single point (8 atoms, 720 k-points): 22 s on 4 vCPUs (AMD EPYC).", "Together these used 6.2 vCPU-minutes."]}}